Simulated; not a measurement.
{"formula": "Ba6ZrO8", "space_group": "Fm-3m", "property": "elastic stiffness", "method": {"name": "r²SCAN, from the stresses under strains of about 1% with the atoms relaxed, at 0 K", "program": "dft", "known_error": "In our tests of r²SCAN on semiconductors and insulators without moments, the bulk modulus was typically 6% from the measured one (167 crystals), and the shear modulus 4%, mostly too high (57)."}, "notes": ["The constants are the independent ones, in Voigt's notation.", "The first three moduli are a polycrystal's, as Hill's means of Reuss's and Voigt's bounds, and they give the sound speeds and the Debye temperature. The hydrostatic bulk modulus is a single crystal's, in the limit of zero pressure. The minimum conductivity is Cahill's estimate of what vibrations alone would carry in the same solid fully disordered, at high temperature, and isn't the crystal's.", "An elastically stable crystal can still have unstable vibrations.", "The remaining notes are on the crystal's structure and ground state.", "The gap in r²SCAN is typically 20 to 30% too narrow, by our tests."], "structure": {"cell": {"a": 10.775}, "sites": [["Ba", "24d", 0, 0.25, 0.25], ["Zr", "4a", 0, 0, 0], ["O", "8c", 0.25, 0.25, 0.25], ["O", "24e", 0.2005, 0, 0]], "relaxed_in": "r²SCAN", "starting_structure": "a calculated one from the Materials Project"}, "values": {"bulk_modulus_GPa": 79.9, "shear_modulus_GPa": 41.5, "young_modulus_GPa": 106, "poisson_ratio": 0.28, "elastically_stable": true, "elastic_constants_GPa": {"C11": 138, "C12": 51.0, "C44": 40.3}, "density_g_per_cm3": 5.54, "hydrostatic_bulk_modulus_GPa": 79.9, "bulk_modulus_bounds_GPa": [79.9, 79.9], "shear_modulus_bounds_GPa": [41.5, 41.5], "universal_anisotropy_index": 0.0, "bulk_over_shear_modulus": 1.92, "young_moduli_along_x_y_z_GPa": [110, 110, 110], "linear_compressibilities_along_x_y_z_per_TPa": [4.17, 4.17, 4.17], "longitudinal_sound_speed_km_per_s": 4.94, "transverse_sound_speed_km_per_s": 2.74, "mean_sound_speed_km_per_s": 3.05, "debye_temperature_K": 330, "minimum_lattice_thermal_conductivity_W_per_m_K": 0.76}, "ground_state": {"method": "r²SCAN", "program": "dft", "energy_above_hull_meV_per_atom": 57, "magnetic_order": "none"}, "run_times": {"this_property": ["r²SCAN relaxation in a fixed cell for the elastic constants, 2 runs (15 atoms, 4×4×4 k-mesh, 4 steps): 10 to 12 s each on 16 vCPUs (AMD EPYC).", "r²SCAN relaxation in a fixed cell for the elastic constants (15 atoms, 4×4×4 k-mesh, 1 step): 13 s on 4 vCPUs (AMD EPYC).", "Together these used 6.7 vCPU-minutes."]}}